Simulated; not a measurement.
{"formula": "Ca2IrPtGe4", "space_group": "Amm2", "property": "plasma frequency and Fermi velocity", "method": {"name": "r²SCAN", "program": "The DFT code and BoltzTraP2 26.3.1", "known_error": "In our tests on 28 metals, its plasma frequencies missed the measured ones by 13% in the median and were mostly too high, most of all in the magnets Fe and FeSn, at 1.7 and 2.6 times the measured."}, "notes": ["BoltzTraP2 interpolated the bands from 605 irreducible k-points. The sums over the Fermi surface are at 300 K, without spin–orbit coupling. The plasma frequency is Drude's, unscreened. All electrons are taken to have one mean free path λ, which isn't calculated. Correlations that make electrons heavier are left out."], "structure": {"cell": {"a": 6.956, "b": 4.116, "c": 10.781}, "sites": [["Ca", "2a", 0, 0, 0], ["Ca", "2b", 0.5, 0, 0.1388], ["Ir", "2a", 0, 0, 0.2755], ["Pt", "2b", 0.5, 0, 0.8629], ["Ge", "4c", 0.1986, 0, 0.7183], ["Ge", "4c", 0.2936, 0, 0.4186]], "relaxed_in": "r²SCAN", "starting_structure": "a calculated one from the Open Quantum Materials Database"}, "values": {"plasma_frequency_eV": 4.65, "rms_fermi_velocity_1e5_m_per_s": 6.87, "resistivity_times_mean_free_path_1e-16_ohm_m2": 16.1, "lowest_plasma_frequency_eV": 4.07, "highest_plasma_frequency_eV": 5.08, "resistivity_times_mean_free_path_along_best_axis_1e-16_ohm_m2": 14.0, "resistivity_times_mean_free_path_along_worst_axis_1e-16_ohm_m2": 21.1}, "ground_state": {"method": "r²SCAN", "program": "dft", "energy_above_hull_meV_per_atom": 64, "magnetic_order": "none"}, "notes_on_the_results": {"notes": ["The plasma frequency is 5.08 eV along b, 4.75 along a and 4.07 along c, with a root mean square of 4.65. On their own k-mesh, these sums have 0.34 states per eV and atom at the Fermi level.", "The resistivity times λ is 14.0 × 10⁻¹⁶ Ω m² along b, 14.8 along a and 21.1 along c, with a harmonic mean of 16.1."]}, "run_times": {"this_property": ["r²SCAN single point with band energies (8 atoms, 300 k-points, bands at 102 k-points): 28 s on 4 vCPUs (AMD EPYC).", "r²SCAN single point with band energies, 4 runs (8 atoms, 300 k-points): from 16 s (bands at 228 k-points) to 22 s (bands at 605 k-points) on 16 vCPUs (AMD EPYC), summing to 80 s.", "BoltzTraP2, band interpolation and Boltzmann transport, 3 runs (8 atoms, 5 bands): from 7 s (102 irreducible k-points) to 7 s (605 irreducible k-points) on 4 vCPUs (AMD EPYC), summing to 21 s.", "Together these used 25 vCPU-minutes."]}}